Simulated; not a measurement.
{"formula": "Bi4GeS7", "space_group": "P-3m1", "property": "infrared spectrum", "method": {"name": "r²SCAN+rVV10, from the harmonic vibrations at Γ and the Born charges, with the response to a field in r²SCAN", "program": "dft", "known_error": "In our tests of r²SCAN on 200 measured infrared and Raman lines of 41 crystals, half of the frequencies were within 1.6% and nine in ten within 7%, soft ones worst, but no intensity was compared with a measurement."}, "notes": ["By symmetry, the optical modes are 5A1g + 5Eg, seen in Raman spectra alone; and 6A2u + 6Eu, seen in infrared spectra alone.", "Only a few kinds of bond are examined in naming a mode's motion, so it may also stretch others.", "The lines are at their harmonic, transverse frequencies, and a negative one is imaginary. Stability away from Γ wasn't calculated. Intensities are areas, averaged over directions and for a mole of the formula as it's written. A relative one has the largest as 100, and is null where symmetry forbids the line. Brackets give the direction of the field that is absorbed. Only the main shares of the kinetic energy are given.", "The remaining notes are on the crystal's structure and ground state.", "The ground state's two gaps alone don't show whether spin–orbit coupling has inverted the bands.", "Without spin–orbit coupling, the gap in r²SCAN+rVV10 of a compound of Pb, Bi or Po can be far wider than the real one, as it is in PbTe and Bi₂Te₃.", "With spin–orbit coupling a gap in r²SCAN+rVV10 is usually too narrow, unless the bands are inverted, so it needn't be nearer the real one than the gap without."], "caution": "Some of these results are doubtful; see the notes after them.", "values": {"infrared_active_lines": 12, "strongest_line_cm-1": null, "as_calculated_for_the_unstable_structure": {"strongest_line_cm-1": null, "its_intensity_km_per_mol": null, "total_intensity_km_per_mol": 11615, "highest_polar_longitudinal_frequency_cm-1": 271, "lines": [{"frequency_cm-1": -60, "symmetry": "Eu (⊥ c)", "relative_intensity": 100, "raman_active": false, "kinetic_energy": "Ge 61%, S 38%"}, {"frequency_cm-1": 18, "symmetry": "Eu (⊥ c)", "relative_intensity": 1, "raman_active": false, "kinetic_energy": "Bi 80%, S 18%"}, {"frequency_cm-1": 27, "symmetry": "A2u (∥ c)", "relative_intensity": 0, "raman_active": false, "kinetic_energy": "Bi 75%, S 19%"}, {"frequency_cm-1": 32, "symmetry": "Eg", "relative_intensity": null, "raman_active": true, "kinetic_energy": "Bi 92%"}, {"frequency_cm-1": 41, "symmetry": "Eg", "relative_intensity": null, "raman_active": true, "kinetic_energy": "Bi 94%"}, {"frequency_cm-1": 58, "symmetry": "A1g", "relative_intensity": null, "raman_active": true, "kinetic_energy": "Bi 84%, S 16%"}, {"frequency_cm-1": 76, "symmetry": "Eu (⊥ c)", "relative_intensity": 40, "raman_active": false, "kinetic_energy": "S 44%, Ge 30%, Bi 26%"}, {"frequency_cm-1": 83, "symmetry": "A1g", "relative_intensity": null, "raman_active": true, "kinetic_energy": "Bi 86%"}, {"frequency_cm-1": 119, "symmetry": "Eu (⊥ c)", "relative_intensity": 52, "raman_active": false, "kinetic_energy": "S 86%", "motion": "stretches Bi–S"}, {"frequency_cm-1": 136, "symmetry": "A2u (∥ c)", "relative_intensity": 0, "raman_active": false, "kinetic_energy": "Ge 64%, S 18%, Bi 18%"}, {"frequency_cm-1": 168, "symmetry": "Eg", "relative_intensity": null, "raman_active": true, "kinetic_energy": "S 94%", "motion": "stretches Bi–S"}, {"frequency_cm-1": 207, "symmetry": "Eg", "relative_intensity": null, "raman_active": true, "kinetic_energy": "S 94%", "motion": "stretches Bi–S"}, {"frequency_cm-1": 212, "symmetry": "Eu (⊥ c)", "relative_intensity": 8, "raman_active": false, "kinetic_energy": "S 96%", "motion": "stretches Bi–S"}, {"frequency_cm-1": 220, "symmetry": "A2u (∥ c)", "relative_intensity": 18, "raman_active": false, "kinetic_energy": "S 76%, Ge 16%", "motion": "stretches Bi–S"}, {"frequency_cm-1": 221, "symmetry": "Eg", "relative_intensity": null, "raman_active": true, "kinetic_energy": "S 98%", "motion": "stretches Bi–S"}, {"frequency_cm-1": 223, "symmetry": "Eu (⊥ c)", "relative_intensity": 1, "raman_active": false, "kinetic_energy": "S 99%", "motion": "stretches Bi–S"}, {"frequency_cm-1": 252, "symmetry": "A1g", "relative_intensity": null, "raman_active": true, "kinetic_energy": "S 100%", "motion": "stretches Bi–S"}, {"frequency_cm-1": 261, "symmetry": "A2u (∥ c)", "relative_intensity": 0, "raman_active": false, "kinetic_energy": "S 99%", "motion": "stretches Bi–S"}, {"frequency_cm-1": 262, "symmetry": "A2u (∥ c)", "relative_intensity": 0, "raman_active": false, "kinetic_energy": "S 83%", "motion": "stretches Bi–S"}, {"frequency_cm-1": 269, "symmetry": "A1g", "relative_intensity": null, "raman_active": true, "kinetic_energy": "S 84%, Bi 16%", "motion": "stretches Bi–S"}, {"frequency_cm-1": 270, "symmetry": "A2u (∥ c)", "relative_intensity": 0, "raman_active": false, "kinetic_energy": "S 85%", "motion": "stretches Bi–S"}, {"frequency_cm-1": 274, "symmetry": "A1g", "relative_intensity": null, "raman_active": true, "kinetic_energy": "S 86%", "motion": "stretches Bi–S"}]}}, "structure": {"cell": {"a": 3.984, "c": 21.875}, "sites": [["Bi", "2d", "1/3", "2/3", 0.1546], ["Bi", "2d", "1/3", "2/3", 0.4142], ["Ge", "1a", 0, 0, 0], ["S", "1b", 0, 0, 0.5], ["S", "2c", 0, 0, 0.2208], ["S", "2d", "1/3", "2/3", 0.652], ["S", "2d", "1/3", "2/3", 0.9321]], "relaxed_in": "r²SCAN+rVV10", "starting_structure": "a calculated one, made by putting other elements into a structure from the Materials Project or the Crystallography Open Database and relaxing it with the learned potential PET-OMat"}, "ground_state": {"method": "r²SCAN+rVV10", "program": "dft", "energy_above_hull_meV_per_atom": 55, "magnetic_order": "none"}, "notes_on_the_results": {"notes": ["The mode at 60i cm⁻¹ would give the strongest line if its frequency were real. No line or strength counts as a value, since the structure is unstable.", "The Born charges, as means over directions and each element's atoms, are 5.02 for Bi, 4.53 for Ge and −3.52 for S. A line's dipole needn't follow from the mean Born charges, since their principal values run from 2.54 to 6.42 for Bi, from 2.10 to 5.75 for Ge and from −5.04 to −1.08 for S.", "An imaginary frequency means that in r²SCAN+rVV10 the crystal would distort along that vibration. Moving the atoms along the vibration at 60i cm⁻¹ would lower the space group to Cm or C2, or further, depending on how its components are combined.", "Spin–orbit coupling more than halves the gap in r²SCAN+rVV10, so these values, which leave it out, may be far off."]}, "run_times": {"this_property": ["r²SCAN+rVV10 finite-difference Γ-point phonons with their ground state (12 atoms, 144 k-points): 84 s on 16 vCPUs (AMD EPYC).", "r²SCAN DFPT permittivity and Born charges with their ground state (12 atoms, 144 k-points, further k-points of its own for the field's response): 46 s on 16 vCPUs (AMD EPYC).", "Together these used 35 vCPU-minutes."]}}